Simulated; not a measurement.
{"formula": "Mn(VO)2(PO4)2", "space_group": "P2_1/c", "property": "orbital make-up of the electronic states", "method": {"name": "r²SCAN+U (U = 1.7 eV on Mn and 1 eV on V), with Löwdin's projections of the states", "program": "our DFT code", "known_error": "In our tests on eleven compounds of Cr to Ni, VASP's U, which acts on other orbitals than our DFT code's, gave the d states 1 to 9 points more of the valence edge, in one made the lowest empty state another band's, and moved the d states' centre up by up to 0.4 eV and the anion's p down by up to 0.6 in the five where those were compared, while another choice of orbitals often changes a share by 10 to 60% of itself."}, "notes": ["Our DFT code projects the states on free atoms' orbitals, made orthogonal by Löwdin's method, and our own script averages over energy, so counts and shares are approximate.", "A shell's centre is the mean energy of the middle 80% of its filled states, over all its element's atoms, and its marks are the means around their 10% and 90% points. Its count includes its share of the bonds, so a formally empty shell has one too.", "What a shell has below the lowest energy that is counted, as in the 2s bands of N, O and F, is left out, so its count can be short.", "Energies are from the valence-band top, and states are counted down to −12 eV. A shell may have gaps between its marks, so its centre is a mean and needn't be a level. Weight in a distant band can pull a mark far out, and the centre too.", "The U lowers the filled states of the shell that it acts on and raises the empty ones, so these figures depend on its size.", "The shares of the highest filled and the lowest empty state are means over any states that are degenerate with them. Those within 0.3 eV can differ, since a flatter band nearby can outweigh that state.", "The rest of the states lies in shells that aren't named, such as most elements' outer s, or in no orbital, as between the atoms. Most metals' empty p shells aren't projected on, so their neighbours' counts and shares take in part of that weight.", "The remaining notes are on the crystal's structure and ground state.", "In our tests on oxides, the gap in r²SCAN with a U missed measured ones by 0.5 eV on average, and was about as often too wide as too narrow.", "r²SCAN+U can choose the wrong magnetic order, or give one to a crystal that really has none."], "caution": "The crystal's structure or ground state is in some doubt; see the notes after the results.", "values": {"filled_shells": {"Mn 3d": {"electrons_per_atom": 5.1, "centre_eV": -2.57, "lower_mark_eV": -5.4, "upper_mark_eV": -0.5}, "V 3d": {"electrons_per_atom": 3.0, "centre_eV": -3.48, "lower_mark_eV": -6.9, "upper_mark_eV": -0.1}, "P 3p": {"electrons_per_atom": 1.0, "centre_eV": -6.44, "lower_mark_eV": -7.5, "upper_mark_eV": -3.4}, "O 2p": {"electrons_per_atom": 5.0, "centre_eV": -4.16, "lower_mark_eV": -7.5, "upper_mark_eV": -1.8}}, "shares_within_0.3_eV_of_the_valence_band_top_percent": {"V 3d": 64, "O 2p": 29, "Mn 3d": 4, "P 3p": 1, "the rest": 3}, "shares_within_0.3_eV_of_the_conduction_band_bottom_percent": {"V 3d": 72, "O 2p": 22, "Mn 3d": 2, "P 3p": 1, "the rest": 4}, "shares_of_the_highest_filled_state_percent": {"V 3d": 61, "O 2p": 32, "Mn 3d": 5, "the rest": 3}, "shares_of_the_lowest_empty_state_percent": {"V 3d": 75, "O 2p": 20, "P 3p": 1, "the rest": 3}}, "structure": {"cell": {"a": 6.334, "b": 7.453, "c": 7.42, "beta": 90.17}, "sites": [["Mn", "2a", 0, 0, 0], ["V", "4e", 0.2612, 0.2166, 0.3273], ["P", "4e", 0.2502, 0.6154, 0.1236], ["O", "4e", 0.0556, 0.7411, 0.1235], ["O", "4e", 0.2286, 0.0132, 0.7865], ["O", "4e", 0.2382, 0.1637, 0.1108], ["O", "4e", 0.2596, 0.5087, 0.9488], ["O", "4e", 0.4414, 0.7387, 0.1433]], "relaxed_in": "r²SCAN+U (U = 1.7 eV on Mn and 1 eV on V)", "starting_structure": "a guess, made by putting other elements into another crystal's structure, and relaxing or resizing it with learned potentials"}, "ground_state": {"method": "r²SCAN+U", "program": "our DFT code", "energy_above_hull_meV_per_atom": 0, "magnetic_order": "antiferromagnetic"}, "notes_on_the_results": {"notes": ["The remaining notes are on the crystal's structure and ground state.", "The electrons with a U may settle in several states, and this is the lowest that a search found in this cell."]}, "run_times": {"this_property": ["Our DFT code, r²SCAN+U single point with density of states (60 atoms, 36 k-points, 288-point k-mesh for the density of states, spin-polarised): 17 min on 16 vCPUs (AMD EPYC)."]}}